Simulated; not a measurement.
{"formula": "CsH2PO4", "space_group": "P2_1/m", "property": "sound speeds, the Debye temperature, and rough estimates of the thermal conductivity", "method": {"name": "Christoffel's equation for sound, starting from the crystal as relaxed in rev-vdW-DF2", "program": "VASP 6.6.1", "run_in": "rev-vdW-DF2", "by_quantity": ["Debye temperature, longitudinal speed of sound, transverse speed of sound: rev-vdW-DF2, from the elastic constants"], "in_general": "The elastic constants, from strained cells in the ground state's own method, give the speeds and the Debye temperature. Cahill's model gives the conductivity of a glass, and Slack's formula a rough one for the crystal, with no scattering calculated and the anharmonicity guessed from Poisson's ratio. In our test on 51 measured crystals, with r²SCAN's elastic constants, Slack's was typically off by a factor of 2.6, either way. The ground state's own program gives the stresses. Our own scripts fit the elastic constants to them, and apply the published formulas.", "caveats": ["In the real crystal, the H of each of the shortest hydrogen bonds lies in one of two places at random. Here it lies midway between them."]}, "caution": "Some of these results are doubtful; see the notes after them.", "values": {"longitudinal_sound_speed_of_a_polycrystal_in_km/s": 3.47, "shear_sound_speed_of_a_polycrystal_in_km/s": 1.85, "Debye_mean_of_the_sound_speeds_in_km/s": 1.98, "highest_sound_speed_in_any_direction_in_km/s": 5.14, "lowest_sound_speed_in_any_direction_in_km/s": 1.28, "acoustic_impedance_of_a_polycrystal_in_MRayl": 11.5, "Debye_temperature_from_the_elastic_constants_in_K": 242, "least_lattice_thermal_conductivity_at_300_K_by_Cahill's_model_in_W/(m_K)": 0.64, "lattice_thermal_conductivity_at_300_K_by_Slack's_formula_in_W/(m_K)": 0.5}, "structure": {"cell": {"a": 4.927, "b": 6.263, "c": 7.863, "beta": 108.55}, "sites": [["Cs", "2e", 0.4718, 0.25, 0.7362], ["H", "2a", 0, 0, 0], ["H", "2e", 0.6755, 0.25, 0.3553], ["P", "2e", 0.0279, 0.25, 0.2358], ["O", "2e", 0.3499, 0.25, 0.3223], ["O", "2e", 0.8933, 0.25, 0.3949], ["O", "4f", 0.0874, 0.5459, 0.8775]], "relaxed_in": "rev-vdW-DF2", "starting_structure": "a calculated one from the Materials Project"}, "notes_on_the_results": {"notes": ["Sound, from the elastic constants by VASP's rev-vdW-DF2: in a polycrystal 3.47 km/s lengthwise and 1.85 in shear, from a bulk modulus of 24.8 GPa, a shear modulus of 11.4 GPa and a density of 3.32 g/cm³. Its acoustic impedance is 11.5 MRayl.", "The three waves' speeds in km/s are 5.13, 1.69 and 1.34 along a; 3.31, 1.95 and 1.46 along b; 3.18, 1.89 and 1.87 along c. Over all directions they range from 1.28 to 5.14.", "Debye temperature: 242 K, from a mean speed of 1.98 km/s, which is over the single crystal's directions and weights the slowest waves most.", "Cahill's model gives 0.64 W/(m K) at 300 K for the conductivity that its lattice would have as a glass, which is roughly the least that it could have.", "Slack's formula gives 0.51 W/(m K) at 300 K, for 16 atoms in the primitive cell and a Grüneisen parameter of 1.78, which is only guessed from Poisson's ratio, 0.30. No scattering of phonons was calculated. That is under the value for a glass, so one of the two estimates has failed here."]}, "run_times": {"this_calculation": ["The learned potential PET-OMat, finite-difference Hessian to precondition DFT's relaxation, 9 runs (16 atoms): 10 to 12 s each on 4 vCPUs (AMD EPYC), summing to 1.7 min.", "VASP, rev-vdW-DF2 relaxation in a fixed cell for the elastic constants, 9 runs (16 atoms, 72 k-points): from 2.3 min (3 steps) to 5.6 min (5 steps) on 32 vCPUs, summing to 36 min.", "Together these used 19 vCPU-hours."]}}